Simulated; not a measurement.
{"formula": "Sr6Y2Al4O15", "space_group": "C2", "property": "electronic permittivity and Born charges", "method": {"name": "HSE06 perturbation theory, with the ions held, on the structure from r²SCAN", "program": "dft", "known_error": "In our tests of HSE06 on 19 crystals without moments, the electronic permittivity was typically 2% from the measured one, and at worst 35% too low."}, "notes": ["The indices and the reflectance, at normal incidence, hold well below the gap and above the vibrations, and the polarisability is by Clausius and Mossotti's relation. A single permittivity is a mean over directions, and the single index and the reflectance follow from the mean electronic permittivity. The principal indices are listed lowest first, and the birefringence is their spread.", "Tensors have x along a and y in the plane of a and b, and a Born tensor is that of the atom at its site's listed position, with a row for each direction of the field. An element's sites are numbered in the structure's order.", "The structure's stability wasn't tested in HSE06.", "The remaining notes are on the crystal's structure and ground state.", "The gap in r²SCAN is typically 20 to 30% too narrow, by our tests."], "values": {"electronic_permittivity": 3.13, "refractive_index": 1.77, "principal_refractive_indices": [1.762, 1.77, 1.778], "birefringence": 0.017, "reflectance_below_the_gap": 0.077, "electronic_polarisability_Å3_per_formula_unit": 38.5, "electronic_permittivity_tensor": [[3.15, 0, -0.01], [0, 3.1, 0], [-0.01, 0, 3.14]], "born_charges_e": [{"site": "Sr1", "mean": 2.48, "tensor": [[2.75, 0, 0.25], [0, 2.38, 0], [0.2, 0, 2.32]]}, {"site": "Sr2", "mean": 2.44, "tensor": [[2.56, 0, -0.25], [0, 2.3, 0], [-0.24, 0, 2.47]]}, {"site": "Sr3", "mean": 2.47, "tensor": [[2.47, -0.11, -0.11], [-0.13, 2.4, 0.03], [-0.06, 0.05, 2.53]]}, {"site": "Sr4", "mean": 2.44, "tensor": [[2.43, -0.19, -0.06], [-0.2, 2.38, -0.03], [-0.05, -0.03, 2.52]]}, {"site": "Y", "mean": 3.65, "tensor": [[3.8, 0.15, 0], [0.09, 3.53, 0], [0.06, -0.01, 3.61]]}, {"site": "Al1", "mean": 2.53, "tensor": [[2.61, -0.17, 0.05], [-0.03, 2.61, 0.05], [-0.02, 0.11, 2.37]]}, {"site": "Al2", "mean": 2.64, "tensor": [[2.35, 0.07, -0.11], [0.04, 2.65, -0.02], [-0.13, -0.01, 2.92]]}, {"site": "O1", "mean": -2.04, "tensor": [[-1.83, 0, -0.22], [0, -1.75, 0], [-0.1, 0, -2.54]]}, {"site": "O2", "mean": -2.15, "tensor": [[-2.21, 0.31, -0.03], [0.38, -2.42, 0.09], [-0.05, 0.14, -1.82]]}, {"site": "O3", "mean": -2.1, "tensor": [[-2.53, 0, 0.24], [0.04, -1.66, 0.15], [0.24, 0.15, -2.11]]}, {"site": "O4", "mean": -2.2, "tensor": [[-2.28, -0.48, -0.05], [-0.42, -2.39, -0.02], [-0.07, -0.07, -1.92]]}, {"site": "O5", "mean": -2.19, "tensor": [[-2.08, -0.04, 0.32], [-0.03, -1.87, 0.02], [0.23, 0, -2.62]]}, {"site": "O6", "mean": -2.16, "tensor": [[-1.77, -0.07, -0.28], [-0.1, -1.84, -0.02], [-0.17, -0.01, -2.86]]}, {"site": "O7", "mean": -2.2, "tensor": [[-2.3, -0.36, 0.05], [-0.43, -2.41, -0.01], [0.05, -0.05, -1.88]]}, {"site": "O8", "mean": -2.18, "tensor": [[-2.22, -0.47, 0.08], [-0.57, -2.47, 0.02], [0.03, -0.01, -1.85]]}]}, "structure": {"cell": {"a": 17.579, "b": 5.732, "c": 7.698, "beta": 90.75}, "sites": [["Sr", "2a", 0, 0, 0], ["Sr", "2b", 0, 0.9354, 0.5], ["Sr", "4c", 0.1591, 0.5645, 0.9672], ["Sr", "4c", 0.1733, 0.5452, 0.5043], ["Y", "4c", 0.157, 0.0405, 0.2463], ["Al", "4c", 0.013, 0.5006, 0.2267], ["Al", "4c", 0.1907, 0.0522, 0.7561], ["O", "2a", 0, 0.5041, 0], ["O", "4c", 0.0432, 0.216, 0.272], ["O", "4c", 0.0706, 0.6139, 0.6918], ["O", "4c", 0.0883, 0.7041, 0.2589], ["O", "4c", 0.1371, 0.0327, 0.9482], ["O", "4c", 0.1591, 0.0401, 0.5372], ["O", "4c", 0.2399, 0.3199, 0.7668], ["O", "4c", 0.2394, 0.3292, 0.227]], "relaxed_in": "r²SCAN", "starting_structure": "a calculated one from the Materials Project"}, "ground_state": {"method": "r²SCAN", "program": "dft", "energy_above_hull_meV_per_atom": 0, "magnetic_order": "none"}, "run_times": {"this_property": ["HSE06 single point (27 atoms, 6 k-points): 22 s on 16 vCPUs (AMD EPYC).", "HSE06 DFPT permittivity and Born charges with their ground state (27 atoms, 6 k-points): 5.0 min on 16 vCPUs (AMD EPYC).", "Together these used 86 vCPU-minutes."]}}